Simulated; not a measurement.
{"series": "Core levels after a step on hydroxylated anatase TiO₂(001), with 4.7 terminal OH per nm²: Ti(C₅Me₅)(OMe)₃ loses one OMe after another, the first as it arrives from the gas", "what_changes": "the number of ligands already lost", "about": "These values are gathered from the members' own records, and the series may have further members that aren't given here. A pair of members is compared in the methods that have both. The methods disagree on it if two put it in opposite orders, each by more than any stated margin, and it's otherwise too close to tell if one is within that margin. Signs are counted likewise. A percentage is null where the mean size is within the margin. Agreement between methods doesn't show that they're right.", "quantities": [{"quantity": "Ti 2p3/2 binding energy from the clean face's vacuum level, in eV", "methods_and_checks": ["Plane-wave PAW DFT in VASP 6.6.1, as the difference of total energies with and without a core hole, corrected on a surface for the hole's periodic images. Each functional takes the same structure, which r²SCAN+rVV10 in our DFT code relaxed, mostly from a learned potential's proposal. Each element's binding energies are tied to one measured line, so the functionals' agreement on their size shows little, and it's their changes between members that test them. The runs have a frozen core, and on our test molecules r²SCAN's 2p shifts of Al, Si, P and S were on average 6 to 7% larger than all-electron PySCF's, by up to 0.6 eV, and some metals' were off by as large a share or more. A small shift whose initial- and final-state parts nearly cancel can be off by a larger one. A member with unlike atoms of an element gives the sort that its note names. Unless the quantity names an element, that atom can be of another element from one member to the next, as the one that binds comes first. Outside metals each face has its own zero, its vacuum level, so a change of binding energy between faces includes that of their potentials, and spectra wouldn't show it as it stands. Members can differ in their site and coverage, and their own records have the known errors."], "members": [{"member": "0", "note": "2p3/2 of Ti in C12H21O2Ti, bonded to 2 O and 5 C, and to O of the surface; its sort is unchecked against measurements", "r²SCAN": 461.95, "HSE06": 461.96, "PBEsol": 461.7}, {"member": "1", "note": "2p3/2 of Ti in C11H18OTi, bonded to O and 5 C, and to 2 O of the surface; its sort is unchecked against measurements", "r²SCAN": 462.22, "HSE06": 462.22, "PBEsol": 461.96}], "agreement": {"margin": 0.1, "all methods": {"on_each_member's_sign": {"agree": 2, "disagree": 0}, "on_each_pair's_order": {"agree": 1, "disagree": 0}}, "HSE06 against r²SCAN": {"on_each_member's_sign": {"agree": 2, "disagree": 0}, "on_each_pair's_order": {"agree": 1, "disagree": 0}, "mean_difference": 0.005, "mean_absolute_difference_as_percent_of_the_mean_size": 0.0, "mean_absolute_difference_in_changes_between_members_as_percent_of_their_mean_size": 3.7}, "PBEsol against r²SCAN": {"on_each_member's_sign": {"agree": 2, "disagree": 0}, "on_each_pair's_order": {"agree": 1, "disagree": 0}, "mean_difference": -0.255, "mean_absolute_difference_as_percent_of_the_mean_size": 0.1, "mean_absolute_difference_in_changes_between_members_as_percent_of_their_mean_size": 3.7}}}, {"quantity": "O 1s binding energy from the clean face's vacuum level, in eV", "methods_and_checks": ["Plane-wave PAW DFT in VASP 6.6.1, as the difference of total energies with and without a core hole, corrected on a surface for the hole's periodic images. Each functional takes the same structure, which r²SCAN+rVV10 in our DFT code relaxed, mostly from a learned potential's proposal. Each element's binding energies are tied to one measured line, so the functionals' agreement on their size shows little, and it's their changes between members that test them. The runs have a frozen core, and on our test molecules r²SCAN's 2p shifts of Al, Si, P and S were on average 6 to 7% larger than all-electron PySCF's, by up to 0.6 eV, and some metals' were off by as large a share or more. A small shift whose initial- and final-state parts nearly cancel can be off by a larger one. A member with unlike atoms of an element gives the sort that its note names. Unless the quantity names an element, that atom can be of another element from one member to the next, as the one that binds comes first. Outside metals each face has its own zero, its vacuum level, so a change of binding energy between faces includes that of their potentials, and spectra wouldn't show it as it stands. Members can differ in their site and coverage, and their own records have the known errors."], "members": [{"member": "0", "note": "1s of O in C12H21O2Ti, bonded to C and Ti; its sort is unchecked against measurements", "r²SCAN": 536.4, "HSE06": 536.37, "PBEsol": 536.51}, {"member": "1", "note": "1s of O in C11H18OTi, bonded to C and Ti; its sort is unchecked against measurements", "r²SCAN": 536.83, "HSE06": 536.8, "PBEsol": 536.94}], "agreement": {"margin": 0.1, "all methods": {"on_each_member's_sign": {"agree": 2, "disagree": 0}, "on_each_pair's_order": {"agree": 1, "disagree": 0}}, "HSE06 against r²SCAN": {"on_each_member's_sign": {"agree": 2, "disagree": 0}, "on_each_pair's_order": {"agree": 1, "disagree": 0}, "mean_difference": -0.03, "mean_absolute_difference_as_percent_of_the_mean_size": 0.0, "mean_absolute_difference_in_changes_between_members_as_percent_of_their_mean_size": 0.0}, "PBEsol against r²SCAN": {"on_each_member's_sign": {"agree": 2, "disagree": 0}, "on_each_pair's_order": {"agree": 1, "disagree": 0}, "mean_difference": 0.11, "mean_absolute_difference_as_percent_of_the_mean_size": 0.0, "mean_absolute_difference_in_changes_between_members_as_percent_of_their_mean_size": 0.0}}}, {"quantity": "C 1s binding energy from the clean face's vacuum level, in eV", "methods_and_checks": ["Plane-wave PAW DFT in VASP 6.6.1, as the difference of total energies with and without a core hole, corrected on a surface for the hole's periodic images. Each functional takes the same structure, which r²SCAN+rVV10 in our DFT code relaxed, mostly from a learned potential's proposal. Each element's binding energies are tied to one measured line, so the functionals' agreement on their size shows little, and it's their changes between members that test them. The runs have a frozen core, and on our test molecules r²SCAN's 2p shifts of Al, Si, P and S were on average 6 to 7% larger than all-electron PySCF's, by up to 0.6 eV, and some metals' were off by as large a share or more. A small shift whose initial- and final-state parts nearly cancel can be off by a larger one. A member with unlike atoms of an element gives the sort that its note names. Unless the quantity names an element, that atom can be of another element from one member to the next, as the one that binds comes first. Outside metals each face has its own zero, its vacuum level, so a change of binding energy between faces includes that of their potentials, and spectra wouldn't show it as it stands. Members can differ in their site and coverage, and their own records have the known errors."], "members": [{"member": "0", "note": "1s of C in C12H21O2Ti, bonded to 3 H and O; its sort is unchecked against measurements", "r²SCAN": 291.45, "HSE06": 291.48, "PBEsol": 291.37}, {"member": "1", "note": "1s of C in C11H18OTi, bonded to 3 H and O; its sort is unchecked against measurements", "r²SCAN": 291.81, "HSE06": 291.87, "PBEsol": 291.71}], "agreement": {"margin": 0.1, "all methods": {"on_each_member's_sign": {"agree": 2, "disagree": 0}, "on_each_pair's_order": {"agree": 1, "disagree": 0}}, "HSE06 against r²SCAN": {"on_each_member's_sign": {"agree": 2, "disagree": 0}, "on_each_pair's_order": {"agree": 1, "disagree": 0}, "mean_difference": 0.045, "mean_absolute_difference_as_percent_of_the_mean_size": 0.0, "mean_absolute_difference_in_changes_between_members_as_percent_of_their_mean_size": 8.3}, "PBEsol against r²SCAN": {"on_each_member's_sign": {"agree": 2, "disagree": 0}, "on_each_pair's_order": {"agree": 1, "disagree": 0}, "mean_difference": -0.09, "mean_absolute_difference_as_percent_of_the_mean_size": 0.0, "mean_absolute_difference_in_changes_between_members_as_percent_of_their_mean_size": 5.6}}}, {"quantity": "shift from the substrate's own line, of a surface atom that the species has changed, in eV", "methods_and_checks": ["Plane-wave PAW DFT in VASP 6.6.1, as the difference of total energies with and without a core hole, corrected on a surface for the hole's periodic images. Each functional takes the same structure, which r²SCAN+rVV10 in our DFT code relaxed, mostly from a learned potential's proposal. Each element's binding energies are tied to one measured line, so the functionals' agreement on their size shows little, and it's their changes between members that test them. The runs have a frozen core, and on our test molecules r²SCAN's 2p shifts of Al, Si, P and S were on average 6 to 7% larger than all-electron PySCF's, by up to 0.6 eV, and some metals' were off by as large a share or more. A small shift whose initial- and final-state parts nearly cancel can be off by a larger one. A member with unlike atoms of an element gives the sort that its note names. Unless the quantity names an element, that atom can be of another element from one member to the next, as the one that binds comes first. Outside metals each face has its own zero, its vacuum level, so a change of binding energy between faces includes that of their potentials, and spectra wouldn't show it as it stands. Members can differ in their site and coverage, and their own records have the known errors."], "members": [{"member": "0", "note": "1s of surface O bonded to Ti, and to Ti of the species; its sort is unchecked against measurements", "r²SCAN": -0.01, "HSE06": -0.08, "PBEsol": 0.05}, {"member": "1", "note": "1s of surface O bonded to Ti, and to Ti of the species; its sort is unchecked against measurements", "r²SCAN": 0.03, "HSE06": -0.05, "PBEsol": 0.08}], "agreement": {"margin": 0.1, "all methods": {"on_each_member's_sign": {"agree": 0, "disagree": 0, "too_close_to_tell": 2}, "on_each_pair's_order": {"agree": 0, "disagree": 0, "too_close_to_tell": 1}}, "HSE06 against r²SCAN": {"on_each_member's_sign": {"agree": 0, "disagree": 0, "too_close_to_tell": 2}, "on_each_pair's_order": {"agree": 0, "disagree": 0, "too_close_to_tell": 1}, "mean_difference": -0.075, "mean_absolute_difference_as_percent_of_the_mean_size": null, "mean_absolute_difference_in_changes_between_members_as_percent_of_their_mean_size": null}, "PBEsol against r²SCAN": {"on_each_member's_sign": {"agree": 0, "disagree": 0, "too_close_to_tell": 2}, "on_each_pair's_order": {"agree": 0, "disagree": 0, "too_close_to_tell": 1}, "mean_difference": 0.055, "mean_absolute_difference_as_percent_of_the_mean_size": null, "mean_absolute_difference_in_changes_between_members_as_percent_of_their_mean_size": null}}}]}